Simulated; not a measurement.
{"formula": "NaIO3", "space_group": "P6_3", "property": "relaxed structure and formation energy", "method": {"name": "r²SCAN", "program": "our DFT code", "known_error": "On oxides and halides in our tests, it missed measured formation enthalpies by 0.07 eV per atom and volumes by 1% on average. Its competing phases and elements may have used any of our builds. Put on one zero, their energies agreed within 0.13 meV per atom in nine of ten, but about one magnetic run in fifty ended in another state."}, "notes": ["A learned potential took the relaxation's first steps, and DFT finished it. No distortion of lower symmetry was looked for, except any that an order of spins or orbitals brings, so the crystal may be unstable against one.", "The values with spin–orbit coupling rest on a further run, with no atom moved. All the others leave it out. In our tests on six compounds, our DFT code and VASP differed by 0.01 eV per atom on average in the coupling's effect on the formation energy.", "The hull is built from a list of measured and predicted phases of these elements, in the same method. Most of those were relaxed by a learned potential and then loosely by DFT, which in a few left the potential's cell as it was.", "The formation energy is relative to bcc Na, solid I₂ and O₂ molecules.", "The gap in r²SCAN is typically 20 to 30% too narrow, by our tests."], "values": {"formation_energy_eV_per_atom": -0.926, "energy_above_hull_meV_per_atom": 30, "cohesive_energy_eV_per_atom": 3.1, "band_gap_eV": 4.5, "gap_is_direct": false, "least_direct_gap_eV": 4.65, "density_g_per_cm3": 3.96, "volume_Å3_per_atom": 16.6, "magnetic_order": "none", "formation_energy_with_spin_orbit_eV_per_atom": -0.913, "band_gap_with_spin_orbit_eV": 4.43, "least_direct_gap_with_spin_orbit_eV": 4.48, "dimensions_of_bonding": 3, "is_polar": true, "nearest_neighbours_Å": {"I–O": 1.81, "Na–O": 2.33}, "neighbours": {"Na": "6 O (3 at 2.33 and 3 at 2.36 Å) [NaO₆ octahedron, angles 86 to 93°]", "I": "3 O at 1.81 Å [IO₃ trigonal pyramid]", "O": "1 I at 1.81 Å and 2 Na at 2.33 and 2.36 Å"}, "shortest_distances_of_other_pairs_Å": {"Na–Na": 2.85}, "lowest_mixture_of_other_formulas": [{"formula": "NaI3O8", "space_group": "P-4", "share_of_atoms": 0.635, "formation_energy_eV_per_atom": -0.543, "structure_is_from": "the Materials Project"}, {"formula": "Na5IO6", "space_group": "C2/m", "share_of_atoms": 0.353, "formation_energy_eV_per_atom": -1.462, "structure_is_from": "the Materials Project"}, {"formula": "I2", "share_of_atoms": 0.012}], "energy_above_that_mixture_meV_per_atom": -65}, "measured": ["Measured on NaIO3 (Pnma): density 4.227 g/cm³ (293 K).", "Measured on NaIO3 (orthorhombic, Pnma): density 4.277 g/cm³.", "Measured on NaIO3 (Pnma): formation enthalpy -481.8 kJ/mol (298.15 K, National Bureau of Standards evaluation of thermochemical measurements).", "Measured on NaIO3 (Pnma): formation enthalpy -0.9987 eV/atom (298.15 K, National Bureau of Standards evaluation of thermochemical measurements).", "Measured on NaIO3 (Pna21): volume 14.94 Å³/atom (diffraction)."], "structure": {"cell": {"a": 5.8, "c": 5.698}, "sites": [["Na", "2a", 0, 0, 0], ["I", "2b", "1/3", "2/3", 0.1113], ["O", "6c", 0.0991, 0.7394, 0.2545]], "relaxed_in": "r²SCAN", "before_relaxation": {"source": "a calculated one from the Alexandria database", "space_group": "P6_3", "cell": {"a": 5.881, "c": 5.923}, "sites": [["Na", "2a", 0, 0, 0], ["I", "2b", "1/3", "2/3", 0.118], ["O", "6c", 0.096, 0.7367, 0.2534]]}}, "notes_on_the_results": {"notes": ["Through its 6 O, Na shares faces with 2 Na, and corners with 6 I. Through its 3 O, I shares corners with 6 Na.", "The crystal lies 30 meV per atom above another structure of this formula, a measured one (COD 1530853) in space group Pnma. That structure has a formation energy of −0.956 eV per atom and 14.8 Å³ per atom, and is listed with 20 atoms in its primitive cell. On its own mesh of k-points, that structure's gap is 4.2 eV in r²SCAN.", "The relaxed crystal is itself among the listed phases, one built by analogy with a form of LiIO₃.", "No moments survive from a start with parallel spins.", "The band gap is indirect, from Γ to K. The least direct gap lies at a point near k = (0.33, 0.33, 0.04). Here k is in the reciprocal axes of the conventional cell."]}, "run_times": {"relaxation_and_ground_state": ["The learned potential PET-MAD, first guess at the structure, which DFT may not use (10 atoms): 15 s on 4 vCPUs (AMD EPYC).", "Our DFT code, r²SCAN single point, 3 runs (10 atoms): from 7 s (4×4×4 k-mesh) to 17 s (4×4×4 k-mesh, spin-polarised) on 4 vCPUs (Intel Xeon), summing to 36 s.", "Our DFT code, r²SCAN relaxation (10 atoms, 4×4×4 k-mesh, 6 steps): 11 s on 4 vCPUs (Intel Xeon).", "Our DFT code, r²SCAN single point with band energies, 3 runs (10 atoms, 4×4×4 k-mesh): from 10 s (bands at 30 k-points) to 30 s (bands at 74 k-points) on 4 vCPUs (Intel Xeon), summing to 59 s.", "Our DFT code, r²SCAN+SOC single point with band energies (10 atoms, 4×4×4 k-mesh, bands at 13 k-points): 14 s on 16 vCPUs (Intel Xeon).", "Together these used 12 vCPU-minutes."]}}